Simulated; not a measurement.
{"formula": "K2Ni2TeO6", "space_group": "C2/m", "property": "refractive index and optical absorption", "method": {"name": "r²SCAN+U by independent particles, moved to HSE06's gap, without excitons, local fields, phonons or spin–orbit coupling", "program": "dft", "known_error": "We have no test on magnets, and in our tests on 54 other crystals with direct gaps over 1.2 eV, it missed the refractive index measured below the gap by 3% on average."}, "notes": ["In a magnet one shift for all transitions is crude, and those within an ion's own shell, which colour many such crystals, are missing. If p, d or f levels of Te form a band edge, spin–orbit coupling mixes them, which can brighten a weak or forbidden transition, though not one that parity forbids, and can shrink the spread between polarisations.", "The onsets share the error of HSE06's gap. In our tests on 44 magnetic insulators of 3d metals, HSE06 missed the measured gap, mostly an edge of absorption, by 0.7 eV on average, and was usually too wide.", "The remaining notes are on the crystal's structure and ground state.", "In our tests on oxides of divalent Mn or Ni, the gap in r²SCAN with a U was mostly too narrow, by up to 1.8 eV.", "r²SCAN+U can choose the wrong magnetic order, or give one to a crystal that really has none."], "values": {"refractive_index_at_long_wavelengths": 1.81, "electronic_permittivity": 3.28, "refractive_index_at_589_nm": 1.84, "refractive_index_at_589_nm_by_polarisation": {"perpendicular to the ab plane": 1.77, "along a": 1.87, "along b": 1.88}, "birefringence_at_long_wavelengths": 0.091, "birefringence_at_589_nm": 0.102, "abbe_number": 38, "onset_of_direct_absorption_at_1_per_μm_eV": 5.01, "onset_above_band_gap_eV": 0.83, "onset_of_direct_absorption_at_10_per_μm_eV": 5.28, "direct_absorption_at_589_nm_per_μm": 0, "efficiency_of_an_ideal_solar_cell_0.5_μm_thick_by_direct_absorption_percent": 0.0}, "structure": {"cell": {"a": 5.302, "b": 9.132, "c": 6.496, "beta": 108.48}, "sites": [["K", "4g", 0, 0.1754, 0], ["Ni", "4h", 0, 0.334, 0.5], ["Te", "2c", 0, 0, 0.5], ["O", "4i", 0.2445, 0, 0.3308], ["O", "8j", 0.2193, 0.156, 0.6712]], "relaxed_in": "r²SCAN+U (U = 2.4 eV on Ni)", "starting_structure": "a calculated one from the Alexandria database"}, "ground_state": {"method": "r²SCAN+U", "program": "dft", "energy_above_hull_meV_per_atom": 0, "magnetic_order": "antiferromagnetic"}, "notes_on_the_results": {"notes": ["Every transition is moved up by 1.03 eV, which makes the least direct gap 4.20 eV, as in HSE06. That is also its band gap, to within 0.02 eV.", "The transition across r²SCAN+U's least direct gap is weak: its Kane energy 2|p|²/m is 0.01 eV, as a mean over polarisations. The first transition at that point whose mean Kane energy is 1 eV or more lies 1.32 eV higher.", "Direct absorption that is under 1 per μm, but can still matter in a thick piece, begins at the least direct gap of 4.20 eV.", "Some polarisation reaches 1 per μm at 4.95 eV, and at 5.25 eV all of them do, a spread of 0.30 eV. The first polarisation lies along a and the last perpendicular to the ab plane, 88° apart.", "Up to 11 eV, the mean ε₂, smoothed by 0.1 eV, has peaks of 1.8 at 5.5 eV, 2.7 at 6.3 eV and 2.4 at 8.4 eV."]}, "run_times": {"this_property": ["HSE06 single point with band energies (22 atoms, 24 k-points, bands at 4 k-points, spin-polarised): 28 s on 16 vCPUs (AMD EPYC).", "r²SCAN+U single point with independent-particle optics (22 atoms, 147 k-points, 191 bands, k·p interpolation between the k-points, spin-polarised): 2.4 min on 16 vCPUs (Intel Xeon).", "r²SCAN+U single point with independent-particle optics (22 atoms, 147 k-points, 1 k-point for the optics, 55 empty bands, spin-polarised): 54 s on 16 vCPUs (Intel Xeon).", "Together these used 60 vCPU-minutes."]}}